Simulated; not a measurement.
{"formula": "NbCrSi", "space_group": "Pnma", "property": "altermagnetism and spin splitting", "method": {"name": "r²SCAN", "program": "dft", "known_error": "Its classing of a given order agreed with a second analysis for all 137 antiferromagnets in our tests, so it is as sure as the calculated order and structure."}, "notes": ["In the calculated order, spins are opposed in all of the Cr–Cr pairs at 2.66 Å and in none at 3.68 Å. The real crystal's pattern can be another.", "The remaining notes are on the crystal's structure and ground state.", "r²SCAN can give a metal moments that are too large, or that the real one lacks, and can choose the wrong order."], "structure": {"cell": {"a": 6.297, "b": 3.679, "c": 7.601}, "sites": [["Nb", "4c", 0.0348, 0.25, 0.1732], ["Cr", "4c", 0.1368, 0.25, 0.555], ["Si", "4c", 0.2583, 0.25, 0.8638]], "relaxed_in": "r²SCAN", "starting_structure": "a calculated one from the Open Quantum Materials Database"}, "values": {"is_altermagnet": false, "largest_spin_moment_within_a_sphere_μB": 2.42, "best_other_order_less_best_altermagnet_meV_per_magnetic_atom": -295}, "ground_state": {"method": "r²SCAN", "program": "dft", "energy_above_hull_meV_per_atom": 0, "magnetic_order": "antiferromagnetic"}, "notes_on_the_results": {"notes": ["It isn't an altermagnet, since an inversion takes one spin's atoms to the other's, which makes the two spins' bands the same at every k-point. Of the orders that were searched, the best altermagnet lies 295 meV per Cr higher. That compares the best order of each sort on the structure and k-points of the search's rougher runs, and so leaves out what each gains by relaxing."]}}